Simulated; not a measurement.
{"material": "amorphous SiO₂/largely crystalline HfO₂ with an oxide layer of 75% Po and 25% In", "family": "dipole layers between amorphous silica and largely crystalline hafnia", "design": {"dopant": "Po", "codopant": "In", "share": 25}, "added_cations_1e14_per_cm2": {"In": 1.81, "Po": 5.44}, "method": "Learned potentials made this structure. NEP89 quenched the two films, and PET-MAD relaxed them, and then, with every mass set to 25 u, melted the middle of the stack at 5000 K, held it at 3200 K for 4.5 ps, cooled it to 1400 K in 9 ps and then to 100 K, and relaxed it. r²SCAN at 500 eV (PAW, Γ point, dipole correction) then relaxed it for up to 12 steps, towards 0.12 eV/Å. Atoms tagged 0 stayed where the potentials put them, and those tagged 2 moved as one body. The undoped stacks' and crystalline oxides' values were calculated beforehand in the DFT code, with the same PAW files. A threshold shift is the vacuum step of a blank, which is the same stack with a layer of HfO₂, less this stack's.", "check_against_measurements": "This method missed its check: for six elements, differences between mean shifts were 0.32 V off, where 0.25 was allowed and predicting no change gives 0.44. That supports a large change's direction, and not its size. The other quantities are unchecked. No measured shift was compared for In. No measured shift was compared for Po.", "limits": "There is no silicon channel, gate metal or fixed charge, and the layer was put at the interface by hand. The potentials have no explicit long-range electrostatics. PET-MAD's energies favour large dipoles more than r²SCAN's do, so it probably exaggerates differences between layers. The slab's free faces can set its gap. The melt's height is fixed by an assumed volume for each oxide, which the added thickness mostly repeats.", "note": "This is one small glass. Its step scatters from glass to glass by 0.6 to 1.2 V, depending on the layer, so only the mean of many is a prediction. A state's shares are as the DFT code divides it among the atoms, and another division would give other shares.", "zero_of_the_shifts": "The blank only adds HfO₂ to HfO₂, which should shift nothing, yet its vacuum step lies 0.26 ± 0.05 V from that of the stack with no layer, for an unknown cause. So the zero of these shifts is unsure by about that much, and those from the blank were mostly more negative than the measured ones.", "threshold_shift_of_all_cells_V": {"mean": -0.716, "standard_error": 0.068, "cells": 125, "mean_from_the_stack_with_no_layer": -0.455}, "r2SCAN": {"vacuum_step_hafnia_less_silica_eV": 1.2, "slab_gap_eV": 1.398, "highest_filled_state_shares": {"O": 0.96, "Si": 0.0, "Hf": 0.04, "In": 0.0, "Po": 0.0}, "lowest_empty_state_shares": {"O": 0.48, "Si": 0.03, "Hf": 0.01, "In": 0.0, "Po": 0.48}, "threshold_shift_V": -2.198, "largest_force_left_eV_per_angstrom": 0.329, "dopants": {"In": {"effective_coordination_number": 5.17, "oxygen_bond_angstrom": 2.154, "share_of_its_oxygens_on_Si": 0.27, "share_of_its_oxygens_on_Hf": 1.0}, "Po": {"effective_coordination_number": 3.49, "oxygen_bond_angstrom": 2.054, "share_of_its_oxygens_on_Si": 0.38, "share_of_its_oxygens_on_Hf": 0.67}}, "Si_O_Si_bridges": 39, "oxygens_on_one_Si": 18, "O_O_bonds": 0}, "structure_from_the_learned_potentials": {"cell_angstrom": [10.5, 10.5, 30.0], "elements": "O O Si Si Si Si O Si O O O Si O O O O O O O O Si Si Si Si O O O O O O O Si O O O O O O Si O Si O O O Si Si Si Si O O Si Si Si O O O Si O O O O O O Si Si Si O O O O O O Hf O O O Hf O Hf O O Hf Hf O Hf O O O O Hf O Hf Hf O O O O O O O O O O O O O O O O Hf O O Hf Hf O Hf O O O O Hf Hf Hf O Hf Hf Hf Hf O O O O O O Hf O O O O Hf Hf O O Hf O O O O In O Po O In O O O Po Po O O O O O Po Po O Po", "tags": "01000011111001110101001001000010001001101101101111101111101100010011000011211122222122212221112211222121211111121222211212121221121122211211212111111111111111111111111", "positions_angstrom": [[1.488, 1.186, 7.178], [3.353, 1.216, 10.252], [5.208, 3.607, 6.522], [2.001, 6.512, 8.743], [0.108, 1.765, 7.872], [2.524, 10.424, 6.952], [0.23, 4.846, 12.33], [6.526, 8.388, 19.635], [4.2, 3.084, 11.809], [2.908, 1.136, 12.947], [2.402, 6.364, 17.205], [10.142, 4.735, 8.172], [2.964, 9.984, 8.471], [7.821, 9.862, 11.203], [2.38, 9.31, 11.407], [0.715, 0.295, 14.766], [0.076, 7.246, 5.378], [9.189, 1.389, 15.772], [6.92, 10.474, 6.39], [5.458, 9.972, 10.257], [5.449, 0.636, 6.724], [6.545, 5.991, 6.663], [4.196, 4.705, 11.789], [3.738, 6.014, 6.387], [5.057, 3.62, 8.138], [6.715, 3.857, 10.178], [7.717, 6.801, 5.908], [5.443, 2.107, 6.045], [2.614, 6.814, 5.554], [1.752, 9.341, 6.02], [2.34, 7.043, 10.194], [5.653, 4.68, 9.201], [9.348, 0.839, 7.363], [1.266, 7.563, 7.746], [4.655, 5.384, 16.135], [9.539, 5.99, 7.352], [3.376, 6.123, 7.972], [4.193, 7.606, 12.091], [1.421, 5.609, 13.183], [9.103, 8.836, 6.493], [5.679, 7.04, 12.504], [0.111, 1.54, 9.465], [10.342, 3.314, 7.392], [7.603, 1.471, 9.706], [8.136, 3.036, 10.047], [9.23, 7.217, 6.307], [2.958, 2.035, 11.619], [4.027, 6.521, 17.077], [4.498, 5.166, 10.251], [8.988, 4.162, 9.192], [0.051, 3.241, 12.085], [4.172, 0.146, 9.349], [2.649, 7.725, 11.612], [5.527, 9.283, 18.595], [9.991, 8.235, 10.21], [10.263, 10.156, 12.167], [7.16, 8.552, 14.886], [7.96, 9.428, 8.587], [1.485, 2.723, 11.437], [8.338, 9.265, 13.944], [6.523, 4.466, 6.096], [3.907, 4.44, 5.959], [3.986, 0.092, 6.204], [7.098, 10.351, 9.822], [1.427, 7.761, 6.13], [8.323, 10.082, 7.161], [7.166, 3.361, 15.718], [1.543, 7.209, 12.725], [5.176, 6.732, 6.196], [1.083, 5.178, 8.783], [6.45, 5.825, 8.314], [5.37, 0.556, 8.344], [7.461, 0.966, 20.235], [1.035, 4.857, 18.637], [7.555, 4.238, 22.8], [0.268, 9.243, 18.799], [4.039, 9.888, 20.168], [9.183, 5.192, 20.856], [7.556, 8.019, 24.178], [0.56, 6.772, 22.597], [4.056, 4.244, 22.809], [5.806, 5.355, 23.083], [4.054, 8.022, 24.184], [6.391, 9.725, 15.638], [5.806, 0.111, 23.091], [0.556, 4.243, 22.809], [9.305, 1.473, 24.571], [4.858, 1.54, 17.173], [2.304, 1.478, 24.578], [4.055, 2.774, 24.202], [5.806, 1.475, 24.569], [0.548, 0.204, 20.056], [7.405, 4.886, 19.724], [2.77, 4.978, 20.895], [2.306, 9.17, 24.615], [2.305, 3.923, 24.622], [3.417, 0.02, 15.445], [4.032, 8.095, 16.598], [9.302, 3.918, 24.62], [0.558, 9.497, 22.799], [4.048, 1.525, 22.616], [10.078, 3.767, 16.485], [2.304, 6.728, 24.562], [9.28, 5.986, 17.788], [7.554, 1.52, 22.614], [9.337, 0.6, 20.938], [7.434, 1.427, 13.453], [6.853, 4.083, 17.949], [5.646, 5.232, 20.859], [5.238, 3.574, 16.744], [5.363, 8.132, 20.744], [4.044, 6.773, 22.598], [4.839, 10.028, 16.814], [0.557, 8.02, 24.183], [5.808, 9.166, 24.61], [2.306, 0.116, 23.096], [7.556, 9.493, 22.792], [2.229, 10.355, 21.014], [3.816, 1.535, 19.974], [4.054, 9.497, 22.799], [2.978, 1.895, 18.112], [0.555, 2.773, 24.203], [4.503, 3.286, 20.587], [9.307, 6.723, 24.551], [8.422, 2.754, 17.247], [9.306, 5.354, 23.083], [2.305, 5.36, 23.087], [3.966, 6.563, 20.395], [5.75, 0.208, 20.989], [5.809, 3.92, 24.621], [1.052, 1.801, 18.991], [4.097, 3.61, 18.599], [5.804, 6.726, 24.549], [0.557, 1.525, 22.616], [7.555, 2.771, 24.199], [7.894, 7.518, 15.872], [7.746, 9.397, 19.833], [9.304, 9.164, 24.608], [4.642, 6.346, 18.555], [9.183, 0.672, 13.956], [9.307, 0.11, 23.092], [4.912, 2.959, 14.692], [7.554, 6.767, 22.595], [0.574, 5.541, 16.774], [6.442, 2.906, 20.356], [3.073, 10.282, 18.207], [10.342, 2.444, 13.489], [2.896, 8.117, 19.773], [0.737, 2.387, 15.457], [2.805, 5.106, 12.462], [6.619, 3.246, 13.769], [9.096, 2.955, 11.378], [1.958, 8.4, 17.874], [1.182, 5.379, 14.731], [5.386, 5.414, 12.673], [8.99, 3.387, 19.16], [2.33, 9.946, 13.934], [0.606, 10.009, 10.288], [0.295, 7.677, 16.617], [6.861, 7.241, 11.419], [6.161, 7.718, 13.886], [2.399, 2.832, 16.46], [7.218, 6.967, 19.156], [8.968, 7.945, 17.664], [8.738, 8.208, 11.881], [7.754, 1.226, 18.298], [0.234, 3.899, 20.142]]}, "structure_after_r2SCAN": {"cell_angstrom": [10.5, 10.5, 30.0], "elements": "O O Si Si Si Si O Si O O O Si O O O O O O O O Si Si Si Si O O O O O O O Si O O O O O O Si O Si O O O Si Si Si Si O O Si Si Si O O O Si O O O O O O Si Si Si O O O O O O Hf O O O Hf O Hf O O Hf Hf O Hf O O O O Hf O Hf Hf O O O O O O O O O O O O O O O O Hf O O Hf Hf O Hf O O O O Hf Hf Hf O Hf Hf Hf Hf O O O O O O Hf O O O O Hf Hf O O Hf O O O O In O Po O In O O O Po Po O O O O O Po Po O Po", "tags": "01000011111001110101001001000010001001101101101111101111101100010011000011211122222122212221112211222121211111121222211212121221121122211211212111111111111111111111111", "positions_angstrom": [[1.488, 1.186, 7.178], [3.352, 1.238, 10.217], [5.208, 3.607, 6.522], [2.001, 6.512, 8.743], [0.108, 1.765, 7.872], [2.524, 10.424, 6.952], [0.282, 4.857, 12.37], [6.886, 8.547, 19.537], [4.229, 3.077, 11.779], [2.888, 1.106, 12.878], [2.707, 6.366, 17.247], [10.142, 4.735, 8.172], [2.964, 9.984, 8.471], [7.835, 9.877, 11.2], [2.473, 9.292, 11.394], [0.912, 0.26, 14.81], [0.076, 7.246, 5.378], [9.384, 1.389, 15.802], [6.92, 10.474, 6.39], [5.462, 9.986, 10.258], [5.449, 0.636, 6.724], [6.545, 5.991, 6.663], [4.258, 4.692, 11.794], [3.738, 6.014, 6.387], [5.057, 3.62, 8.138], [6.727, 3.863, 10.172], [7.717, 6.801, 5.908], [5.443, 2.107, 6.045], [2.614, 6.814, 5.554], [1.752, 9.341, 6.02], [2.381, 7.028, 10.189], [5.653, 4.68, 9.201], [9.348, 0.839, 7.363], [1.266, 7.563, 7.746], [4.923, 5.507, 16.025], [9.539, 5.99, 7.352], [3.376, 6.123, 7.972], [4.254, 7.587, 12.13], [1.502, 5.619, 13.193], [9.103, 8.836, 6.493], [5.746, 7.015, 12.523], [0.093, 1.542, 9.453], [10.342, 3.314, 7.392], [7.613, 1.482, 9.714], [8.155, 3.046, 10.061], [9.23, 7.217, 6.307], [2.977, 2.05, 11.599], [4.308, 6.627, 17.007], [4.522, 5.178, 10.251], [8.988, 4.174, 9.188], [0.089, 3.254, 12.113], [4.172, 0.146, 9.349], [2.714, 7.712, 11.608], [5.854, 9.393, 18.479], [10.092, 8.431, 10.192], [10.311, 10.272, 12.228], [7.348, 8.47, 14.883], [7.96, 9.428, 8.587], [1.502, 2.741, 11.41], [8.495, 9.159, 13.839], [6.523, 4.466, 6.096], [3.907, 4.44, 5.959], [3.986, 0.092, 6.204], [7.106, 10.363, 9.822], [1.427, 7.761, 6.13], [8.323, 10.082, 7.161], [7.421, 3.455, 15.647], [1.594, 7.213, 12.712], [5.176, 6.732, 6.196], [1.083, 5.178, 8.783], [6.45, 5.825, 8.314], [5.37, 0.556, 8.344], [7.806, 1.156, 20.139], [1.338, 4.664, 18.61], [7.936, 4.421, 22.689], [0.546, 9.17, 18.788], [4.399, 10.03, 20.105], [9.567, 5.259, 20.747], [7.936, 8.202, 24.068], [0.941, 6.955, 22.487], [4.436, 4.427, 22.699], [6.187, 5.537, 22.972], [4.434, 8.205, 24.074], [6.63, 9.715, 15.556], [6.186, 0.293, 22.981], [0.936, 4.426, 22.698], [9.686, 1.656, 24.461], [5.075, 1.669, 17.063], [2.685, 1.661, 24.468], [4.436, 2.957, 24.092], [6.186, 1.658, 24.459], [0.869, 0.15, 20.032], [7.744, 4.987, 19.694], [3.188, 5.095, 20.762], [2.686, 9.353, 24.505], [2.686, 4.105, 24.512], [3.732, 0.154, 15.302], [4.195, 8.209, 16.506], [9.682, 4.101, 24.51], [0.939, 9.68, 22.689], [4.428, 1.708, 22.505], [10.293, 3.811, 16.457], [2.685, 6.91, 24.452], [9.638, 6.023, 17.886], [7.935, 1.703, 22.503], [9.694, 0.75, 20.829], [7.586, 1.398, 13.497], [7.15, 4.23, 17.89], [6.005, 5.395, 20.759], [5.492, 3.724, 16.744], [5.734, 8.298, 20.654], [4.424, 6.956, 22.488], [5.113, 10.167, 16.766], [0.938, 8.203, 24.073], [6.188, 9.349, 24.5], [2.686, 0.299, 22.986], [7.936, 9.676, 22.682], [2.608, 10.501, 20.922], [4.141, 1.683, 19.878], [4.434, 9.68, 22.689], [3.218, 2.017, 18.076], [0.936, 2.956, 24.093], [4.789, 3.432, 20.564], [9.687, 6.906, 24.44], [8.632, 2.839, 17.226], [9.686, 5.537, 22.972], [2.686, 5.543, 22.977], [4.356, 6.705, 20.303], [6.117, 0.38, 20.869], [6.189, 4.103, 24.511], [1.321, 1.753, 18.964], [4.383, 3.741, 18.498], [6.184, 6.909, 24.439], [0.938, 1.708, 22.506], [7.936, 2.954, 24.089], [8.136, 7.507, 15.878], [8.107, 9.562, 19.683], [9.685, 9.346, 24.498], [5.029, 6.513, 18.436], [9.324, 0.642, 14.008], [9.688, 0.293, 22.982], [5.108, 3.01, 14.638], [7.934, 6.95, 22.485], [0.879, 5.524, 16.837], [6.74, 3.081, 20.299], [3.364, 10.391, 18.104], [10.419, 2.439, 13.503], [3.257, 8.25, 19.699], [0.907, 2.371, 15.477], [2.863, 5.116, 12.432], [6.822, 3.23, 13.764], [9.132, 2.996, 11.384], [2.274, 8.454, 17.822], [1.364, 5.386, 14.74], [5.468, 5.388, 12.649], [9.218, 3.312, 19.193], [2.533, 9.945, 13.989], [0.684, 10.112, 10.424], [0.606, 7.672, 16.574], [6.898, 7.255, 11.401], [6.324, 7.63, 13.896], [2.569, 2.923, 16.414], [7.59, 7.117, 19.086], [9.291, 7.974, 17.66], [8.727, 8.244, 11.853], [7.842, 1.328, 18.169], [0.484, 3.837, 20.158]]}, "run_times": ["melt and quench of 2 cells with the learned potential PET-MAD, 64 runs (167 atoms): 2,156 to 4,934 s each on 4 vCPUs (AMD EPYC, Intel Xeon).", "r²SCAN relaxation, 125 runs (167 atoms): 555 to 2,486 s each on 16 vCPUs (AMD EPYC, Intel Xeon).", "HSE06 single point, 4 runs (167 atoms): 668 to 1,699 s each on 16 vCPUs (AMD EPYC, Intel Xeon)."]}